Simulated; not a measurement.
{"material": "amorphous SiO₂/largely crystalline HfO₂ with an oxide layer of 75% V and 25% Ge", "family": "dipole layers between amorphous silica and largely crystalline hafnia", "design": {"dopant": "Ge", "codopant": "V", "share": 75}, "added_cations_1e14_per_cm2": {"Ge": 1.81, "V": 5.44}, "method": "Learned potentials made this structure. NEP89 quenched the two films, and PET-MAD relaxed them, and then, with every mass set to 25 u, melted the middle of the stack at 5000 K, held it at 3200 K for 4.5 ps, cooled it to 1400 K in 9 ps and then to 100 K, and relaxed it. r²SCAN at 500 eV (PAW, Γ point, dipole correction) then relaxed it for up to 12 steps, towards 0.12 eV/Å. Atoms tagged 0 stayed where the potentials put them, and those tagged 2 moved as one body. The undoped stacks' and crystalline oxides' values were calculated beforehand in the DFT code, with the same PAW files. A threshold shift is the vacuum step of a blank, which is the same stack with a layer of HfO₂, less this stack's.", "check_against_measurements": "This method missed its check: for six elements, differences between mean shifts were 0.32 V off, where 0.25 was allowed and predicting no change gives 0.44. That supports a large change's direction, and not its size. The other quantities are unchecked. No measured shift was compared for Ge. No measured shift was compared for V.", "limits": "There is no silicon channel, gate metal or fixed charge, and the layer was put at the interface by hand. The potentials have no explicit long-range electrostatics. PET-MAD's energies favour large dipoles more than r²SCAN's do, so it probably exaggerates differences between layers. The slab's free faces can set its gap. The melt's height is fixed by an assumed volume for each oxide, which the added thickness mostly repeats.", "note": "This is one small glass. Its step scatters from glass to glass by 0.6 to 1.2 V, depending on the layer, so only the mean of many is a prediction. A state's shares are as the DFT code divides it among the atoms, and another division would give other shares.", "zero_of_the_shifts": "The blank only adds HfO₂ to HfO₂, which should shift nothing, yet its vacuum step lies 0.26 ± 0.05 V from that of the stack with no layer, for an unknown cause. So the zero of these shifts is unsure by about that much, and those from the blank were mostly more negative than the measured ones.", "threshold_shift_of_all_cells_V": {"mean": -0.283, "standard_error": 0.065, "cells": 126, "mean_from_the_stack_with_no_layer": -0.012}, "r2SCAN": {"vacuum_step_hafnia_less_silica_eV": -1.52, "slab_gap_eV": 1.96, "highest_filled_state_shares": {"O": 0.95, "Si": 0.01, "Hf": 0.03, "V": 0.01, "Ge": 0.0}, "lowest_empty_state_shares": {"O": 0.24, "Si": 0.0, "Hf": 0.01, "V": 0.74, "Ge": 0.0}, "threshold_shift_V": 0.181, "largest_force_left_eV_per_angstrom": 0.131, "dopants": {"Ge": {"effective_coordination_number": 3.98, "oxygen_bond_angstrom": 1.75, "share_of_its_oxygens_on_Si": 0.57, "share_of_its_oxygens_on_Hf": 0.29}, "V": {"effective_coordination_number": 3.77, "oxygen_bond_angstrom": 1.719, "share_of_its_oxygens_on_Si": 0.17, "share_of_its_oxygens_on_Hf": 0.57}}, "Si_O_Si_bridges": 42, "oxygens_on_one_Si": 12, "O_O_bonds": 0}, "structure_from_the_learned_potentials": {"cell_angstrom": [10.5, 10.5, 30.0], "elements": "O Si O O O O Si O O O Si O O O Si O O Si O Si O Si O O O Si O Si Si O Si Si O O O O Si O O O O O Si O O O O O Si Si Si Si O O O O O O O O Si O O Si Si Si O O Si O Si O Hf O O O Hf Hf Hf O O O Hf Hf O O O Hf Hf O O Hf O O O O Hf O O Hf Hf Hf O O O O O O Hf O Hf O O O O O Hf O Hf Hf O Hf O Hf O O O O O O Hf O Hf O O O O O Hf Hf O O O O V O O O V O O V Ge O O O O O O O O V V O O O V O O O Ge", "tags": "101011110110010110111010100010111101110000100001001010100100000101101100222222211122122112121111122112221122211121212121212121212211221212111211111111111111111111111111111", "positions_angstrom": [[7.112, 9.564, 14.517], [9.276, 6.598, 8.871], [1.01, 9.244, 17.405], [2.996, 5.014, 5.154], [5.252, 1.37, 10.311], [7.856, 7.81, 12.624], [0.347, 4.384, 16.138], [4.734, 3.234, 14.922], [1.563, 6.036, 6.885], [8.691, 6.353, 10.388], [9.539, 1.531, 11.791], [9.256, 2.443, 7.438], [2.486, 1.594, 8.878], [5.332, 8.673, 12.903], [8.118, 1.306, 7.327], [8.038, 1.171, 11.164], [3.81, 5.12, 12.053], [5.619, 5.34, 8.425], [4.986, 0.753, 13.503], [4.618, 10.336, 10.142], [9.842, 5.527, 16.63], [3.418, 9.474, 7.408], [1.853, 5.097, 16.111], [8.483, 7.932, 8.352], [2.928, 2.797, 13.021], [4.455, 5.193, 5.857], [5.246, 6.572, 5.494], [1.819, 4.564, 6.221], [6.087, 6.202, 16.033], [4.248, 5.209, 7.515], [4.273, 9.879, 12.932], [1.351, 2.475, 9.723], [1.169, 4.782, 12.565], [9.562, 3.086, 12.284], [0.328, 7.123, 8.817], [6.626, 5.675, 12.014], [6.663, 8.182, 13.673], [2.274, 3.435, 10.634], [0.644, 3.569, 8.726], [4.739, 2.2, 7.571], [10.146, 8.079, 6.443], [4.772, 8.794, 6.832], [8.11, 6.339, 11.919], [6.522, 4.073, 7.906], [7.016, 1.912, 6.293], [3.622, 9.763, 9.011], [6.17, 6.789, 7.953], [6.19, 9.748, 10.146], [5.922, 2.996, 6.815], [5.887, 7.631, 6.579], [6.822, 0.806, 10.168], [8.675, 8.676, 6.927], [6.289, 6.907, 14.578], [8.685, 10.321, 6.976], [0.242, 1.58, 10.586], [0.257, 4.085, 6.118], [2.465, 3.141, 6.743], [9.173, 5.57, 12.861], [2.119, 8.528, 7.261], [7.323, 1.287, 8.742], [10.026, 3.853, 7.572], [3.101, 0.407, 6.675], [5.366, 3.873, 5.555], [5.348, 4.796, 11.56], [0.922, 7.451, 7.324], [10.19, 4.331, 13.095], [5.628, 3.303, 12.186], [9.201, 5.213, 7.972], [2.533, 4.079, 12.077], [5.315, 5.077, 9.966], [3.167, 1.871, 7.423], [7.318, 8.254, 6.089], [9.744, 2.464, 23.316], [8.389, 9.468, 24.777], [3.138, 5.964, 24.787], [8.389, 5.963, 24.778], [9.757, 5.962, 23.31], [7.088, 4.211, 24.416], [9.757, 9.465, 23.308], [4.574, 7.867, 19.135], [10.39, 3.944, 14.647], [4.864, 8.924, 15.793], [1.842, 7.713, 24.417], [7.094, 7.714, 24.408], [6.043, 2.684, 17.781], [8.33, 0.728, 22.827], [5.939, 2.466, 24.845], [9.161, 10.066, 14.857], [8.659, 7.5, 20.655], [3.081, 4.206, 22.836], [4.619, 0.892, 16.296], [1.834, 0.716, 24.424], [9.815, 0.492, 19.105], [4.275, 9.576, 21.076], [4.216, 0.709, 18.896], [8.729, 2.788, 18.705], [5.537, 9.623, 19.358], [0.687, 2.464, 24.846], [5.61, 4.211, 23.032], [8.568, 4.355, 20.406], [8.878, 7.044, 17.332], [4.505, 5.964, 23.314], [0.361, 4.211, 23.034], [5.949, 5.969, 24.836], [6.813, 3.387, 20.523], [9.632, 5.912, 21.329], [3.093, 7.716, 22.832], [5.608, 0.718, 23.032], [4.492, 2.465, 23.323], [1.547, 2.225, 20.763], [8.578, 0.743, 20.784], [9.37, 9.443, 21.218], [5.95, 9.462, 24.838], [4.348, 2.166, 21.133], [5.62, 7.715, 23.02], [9.649, 0.544, 13.059], [7.087, 0.717, 24.415], [5.645, 5.262, 18.984], [4.504, 9.466, 23.316], [7.822, 1.336, 17.661], [3.13, 2.467, 24.805], [2.983, 7.658, 20.531], [8.331, 4.205, 22.828], [5.151, 3.266, 19.551], [0.697, 5.967, 24.841], [0.565, 9.334, 14.562], [3.138, 9.467, 24.788], [0.481, 3.095, 17.077], [0.361, 0.718, 23.033], [3.08, 0.728, 22.837], [0.271, 2.45, 18.918], [1.746, 6.289, 21.0], [1.836, 4.211, 24.423], [8.381, 2.466, 24.796], [9.449, 2.466, 21.191], [0.371, 7.714, 23.023], [9.742, 8.248, 18.918], [8.344, 7.716, 22.823], [2.94, 0.824, 20.631], [1.897, 4.328, 20.924], [8.522, 6.009, 19.108], [0.697, 9.461, 24.839], [0.237, 4.237, 19.747], [7.052, 6.041, 21.078], [0.458, 9.545, 18.869], [2.183, 0.464, 16.0], [2.414, 6.737, 18.34], [3.212, 2.789, 17.334], [5.801, 6.544, 20.018], [4.503, 6.058, 16.447], [4.467, 6.294, 21.145], [3.136, 1.213, 17.386], [6.045, 3.111, 16.047], [6.91, 7.044, 17.105], [7.086, 1.734, 15.721], [3.023, 9.519, 13.87], [1.733, 9.32, 20.116], [6.735, 4.706, 15.949], [1.789, 0.935, 18.612], [9.093, 8.366, 15.875], [6.888, 8.262, 19.973], [2.02, 9.403, 15.274], [2.811, 6.373, 16.791], [7.014, 0.596, 19.618], [6.548, 10.039, 17.432], [9.223, 0.636, 16.455], [5.789, 10.211, 15.855], [3.713, 10.073, 11.455], [2.404, 7.76, 15.841], [3.343, 4.163, 19.691], [4.603, 2.479, 13.36]]}, "structure_after_r2SCAN": {"cell_angstrom": [10.5, 10.5, 30.0], "elements": "O Si O O O O Si O O O Si O O O Si O O Si O Si O Si O O O Si O Si Si O Si Si O O O O Si O O O O O Si O O O O O Si Si Si Si O O O O O O O O Si O O Si Si Si O O Si O Si O Hf O O O Hf Hf Hf O O O Hf Hf O O O Hf Hf O O Hf O O O O Hf O O Hf Hf Hf O O O O O O Hf O Hf O O O O O Hf O Hf Hf O Hf O Hf O O O O O O Hf O Hf O O O O O Hf Hf O O O O V O O O V O O V Ge O O O O O O O O V V O O O V O O O Ge", "tags": "101011110110010110111010100010111101110000100001001010100100000101101100222222211122122112121111122112221122211121212121212121212211221212111211111111111111111111111111111", "positions_angstrom": [[7.43, 9.651, 14.556], [9.276, 6.598, 8.871], [1.713, 9.498, 17.417], [2.996, 5.014, 5.154], [5.264, 1.353, 10.306], [8.133, 7.913, 12.548], [0.796, 4.516, 15.981], [5.252, 3.304, 14.8], [1.563, 6.036, 6.885], [8.748, 6.326, 10.384], [9.582, 1.562, 11.767], [9.256, 2.443, 7.438], [2.486, 1.594, 8.878], [5.644, 8.807, 12.914], [8.118, 1.306, 7.327], [8.073, 1.187, 11.164], [3.903, 5.166, 12.055], [5.619, 5.34, 8.425], [5.362, 0.897, 13.241], [4.652, 10.306, 10.136], [10.402, 5.723, 16.555], [3.418, 9.474, 7.408], [2.278, 5.169, 15.62], [8.483, 7.932, 8.352], [3.183, 2.853, 13.049], [4.455, 5.193, 5.857], [5.246, 6.572, 5.494], [1.819, 4.564, 6.221], [6.564, 6.279, 15.95], [4.248, 5.209, 7.515], [4.58, 10.006, 12.912], [1.384, 2.499, 9.726], [1.278, 4.745, 12.576], [9.609, 3.104, 12.306], [0.328, 7.123, 8.817], [6.694, 5.849, 12.024], [6.995, 8.321, 13.629], [2.338, 3.415, 10.659], [0.644, 3.569, 8.726], [4.739, 2.2, 7.571], [10.146, 8.079, 6.443], [4.772, 8.794, 6.832], [8.23, 6.391, 11.922], [6.522, 4.073, 7.906], [7.016, 1.912, 6.293], [3.622, 9.763, 9.011], [6.17, 6.789, 7.953], [6.235, 9.744, 10.122], [5.922, 2.996, 6.815], [5.887, 7.631, 6.579], [6.844, 0.807, 10.175], [8.675, 8.676, 6.927], [6.67, 7.055, 14.536], [8.685, 10.321, 6.976], [0.27, 1.612, 10.573], [0.257, 4.085, 6.118], [2.465, 3.141, 6.743], [9.272, 5.584, 12.86], [2.119, 8.528, 7.261], [7.323, 1.287, 8.742], [10.026, 3.853, 7.572], [3.101, 0.407, 6.675], [5.366, 3.873, 5.555], [5.451, 4.928, 11.552], [0.922, 7.451, 7.324], [10.286, 4.338, 13.097], [5.823, 3.423, 12.046], [9.201, 5.213, 7.972], [2.663, 4.08, 12.089], [5.365, 5.18, 9.97], [3.167, 1.871, 7.423], [7.318, 8.254, 6.089], [10.387, 2.766, 23.303], [9.032, 9.77, 24.763], [3.781, 6.266, 24.773], [9.031, 6.265, 24.765], [10.399, 6.265, 23.296], [7.73, 4.513, 24.402], [10.399, 9.767, 23.294], [5.069, 8.118, 19.186], [10.517, 3.968, 14.655], [5.215, 8.959, 16.185], [2.485, 8.015, 24.403], [7.736, 8.016, 24.394], [6.648, 2.913, 17.654], [8.973, 1.03, 22.813], [6.582, 2.768, 24.831], [9.523, 10.274, 14.909], [9.262, 7.776, 20.628], [3.723, 4.508, 22.822], [5.266, 1.025, 16.227], [2.477, 1.018, 24.41], [10.598, 0.706, 19.182], [4.911, 9.892, 21.096], [4.913, 1.016, 18.883], [9.369, 2.874, 18.75], [6.129, 9.857, 19.352], [1.329, 2.766, 24.832], [6.252, 4.513, 23.018], [9.203, 4.61, 20.415], [9.407, 7.194, 17.277], [5.147, 6.266, 23.3], [1.003, 4.513, 23.02], [6.591, 6.271, 24.823], [7.439, 3.653, 20.413], [10.254, 6.212, 21.305], [3.736, 8.018, 22.819], [6.251, 1.02, 23.018], [5.135, 2.767, 23.31], [2.187, 2.529, 20.818], [9.236, 1.049, 20.745], [9.969, 9.714, 21.194], [6.592, 9.764, 24.824], [5.02, 2.458, 21.117], [6.262, 8.018, 23.006], [9.774, 0.57, 13.019], [7.73, 1.019, 24.402], [6.23, 5.518, 18.967], [5.146, 9.768, 23.302], [8.342, 1.553, 17.63], [3.773, 2.769, 24.791], [3.637, 7.986, 20.688], [8.974, 4.507, 22.814], [5.768, 3.489, 19.457], [1.34, 6.269, 24.827], [1.016, 9.809, 14.669], [3.781, 9.769, 24.774], [1.048, 3.324, 17.027], [1.003, 1.02, 23.019], [3.722, 1.03, 22.824], [0.926, 2.708, 18.881], [2.372, 6.594, 20.88], [2.478, 4.513, 24.409], [9.024, 2.768, 24.782], [10.086, 2.771, 21.206], [1.014, 8.017, 23.01], [10.34, 8.473, 18.86], [8.987, 8.018, 22.809], [3.596, 1.157, 20.624], [2.531, 4.62, 20.883], [9.119, 6.244, 19.088], [1.339, 9.763, 24.826], [0.86, 4.49, 19.714], [7.66, 6.283, 21.064], [1.077, 9.729, 18.892], [2.794, 0.768, 16.085], [2.812, 6.564, 17.946], [3.889, 3.065, 17.247], [6.398, 6.775, 20.013], [4.981, 6.096, 16.3], [5.083, 6.517, 21.164], [3.78, 1.49, 17.369], [6.618, 3.208, 15.866], [7.444, 7.093, 17.016], [7.769, 1.911, 15.628], [3.517, 9.784, 14.077], [2.34, 9.548, 20.133], [7.263, 4.82, 15.761], [2.516, 1.267, 18.667], [9.567, 8.536, 15.816], [7.462, 8.451, 19.903], [2.44, 9.646, 15.427], [3.24, 6.404, 16.422], [7.648, 0.786, 19.637], [7.146, 10.183, 17.475], [9.764, 0.733, 16.578], [6.235, 10.155, 15.976], [3.836, 9.992, 11.497], [2.735, 7.915, 15.672], [3.964, 4.366, 19.657], [4.892, 2.577, 13.264]]}, "run_times": ["melt and quench of 2 cells with the learned potential PET-MAD, 64 runs (171 atoms): 2,425 to 5,981 s each on 4 vCPUs (AMD EPYC, Intel Xeon).", "r²SCAN relaxation, 128 runs (171 atoms): 120 to 1,253 s each on 16 vCPUs (AMD EPYC, Intel Xeon).", "HSE06 single point, 4 runs (171 atoms): 640 to 1,909 s each on 16 vCPUs (AMD EPYC, Intel Xeon)."]}